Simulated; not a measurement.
{"fragment": "CH2", "formula": "CH2", "covered_by": "CH3*, 12 in the cell, or 7.8 a nm²", "face": "NbSi₂(10-12)", "about": "Part of a network of reactions for the thermal atomic layer deposition of NbSi2 on itself. The slab was cut from the crystal at rev-vdW-DF2's lattice (a = 4.810, c = 6.607 Å), and is 7.6 Å thick, with its lowest 52% of atoms held and Si outermost. In rev-vdW-DF2 it had the lowest surface energy, by only 1 to 3%, of 24 endings of 6 low-index faces that aren't polar, each in its smallest cell, at chemical potentials midway between those of the film's equilibria with its two neighbouring solids. In rev-vdW-DF2's tests of this slab with Cl, CO and an adatom, a finer k-mesh than the energies' moved an energy of adsorption by up to 0.006 eV (0.5%), a wider cell (where the site was the same) by 0.01 eV (1.0%), and more held layers by 0.03 eV (2.5%), where the percentages are of those energies' mean size.", "method": "Plane-wave PAW DFT in our DFT code. rev-vdW-DF2 made the structures and vibrations, from starts that learned potentials proposed, and r²SCAN+rVV10, optB88-vdW and RPBE are single points on those structures. optB88-vdW is close kin to rev-vdW-DF2, so their agreement shows little. RPBE has no dispersion, so it binds large fragments too weakly, to the slab and to each other. A star marks what is adsorbed. Energies are electronic, with no zero-point energy unless they say so. PET-MAD ran with D3 dispersion. The slab is Nb27Si60, with its lowest 45 atoms held, in a cell of 1.53 nm² by 25 Å, with a dipole correction. Its k-mesh is 2×2 shifted for structures and 3×3 shifted for energies, which are extrapolated from a Gaussian smearing of 0.2 eV. Each energy had a search for lower electronic states. rev-vdW-DF2's also tested for a magnet, and the other methods have spin only where it found one. In a bond or a structure the slab's atoms are marked (s) and the layer's (l), and z is from the slab's highest atom under the layer alone. Atoms count as bonded within 1.22 times the sum of their covalent radii plus 0.1 Å, and hollows of different stacking aren't told apart. Wavenumbers are with the slab held still, so by the reduced mass the stretch of a bond to one of its atoms is too low, by up to about half where that atom is much the lighter. The layer is held still too, so the stretch of a heavy atom's bond to one of its light atoms can be several times too low. The layer's copies are spectators, and whatever the equation names is added to them. Every structure has that same count, which stay whole on the slab but are arranged anew, and its energy is taken against the layer alone, as its own search arranged it, which needn't be the lowest way. What is added can squeeze the spectators into the rest of a small cell, which can cost more than on a wide face at this coverage. Only a metal atom that is added, bare or in a complex, may bond to spectators, and not if one of its ligands is their like. Any other bond to one counts as another species, and so as another step. Whether such a layer would form, or last at a process's temperature, isn't tested here.", "the_layer_alone_in_rev-vdW-DF2": {"copies_by_their_bonds": {"C to 1 Si": 6, "C to 1 Nb and 1 Si; H to 1 Nb": 5, "C to 1 Nb": 1}, "it_rebuilds_the_face": "It moves atoms of the slab by up to about 1.5 Å."}, "known_errors": ["Against 9 binding energies of H, O and small molecules on Ru, Rh and Ir, derived from measurements, the mean absolute error was 0.33 eV (29% of the mean size) in rev-vdW-DF2, 0.49 (43%) in r²SCAN+rVV10, 0.33 (29%) in optB88-vdW and 0.29 (25%) in RPBE. In rev-vdW-DF2, all of them were too strong. RPBE's error is mostly that of NH₃ and two alkanes, which it binds too weakly or not at all. In rev-vdW-DF2, 7 differences between them of over 0.2 eV (0.61 on average) were 25% off, and 100% had the right sign. So rev-vdW-DF2 missed our pass mark (0.2 eV and 25%, with differences under 50% off and 85% right in sign). Trends between faces are barely tested. No measured case had a halogen, a precursor or a large ligand, or was on Mo or a compound.", "That check is of clean faces. Among spectators only two values were checked, water's binding among O on Ru and CO's barrier to burning among O on Rh (with 0.44 of a layer, against the measured 0.5), and the mean absolute error was 0.18 eV (20% of the mean size) in rev-vdW-DF2, 0.33 (37%) in r²SCAN+rVV10, 0.18 (21%) in optB88-vdW and 0.27 (30%) in RPBE. These are too few for a pass.", "A lower arrangement may exist. A fragment that is no step's reactant has seldom had such a start.", "Of 161 random states and tops on covered faces, a search twice as long from another seed found one lower by over 0.1 eV for 29 (18%), by 1.12 eV at most, and only a higher one for 25. It found one for 1 of the 2 that had none.", "In 14 random cases with no spin in the narrower cells, VASP's r²SCAN+rVV10 gave the saddles' heights over their two ends within 0.008 eV of this program's on average (1.0% of their mean size), and 0.04 eV at worst."], "search": "The learned potential PET-MAD relaxed 118 starts, and then 96 changes to the lowest. Some were set aside, as a spectator broke up (17 starts); one of the slab's atoms left its site (2 starts). Another learned potential relaxed the lowest again. DFT relaxed 5 of the proposed structures.", "reaction": "CH4(g) → CH2* + H2(g)", "its_energy_eV": {"covered": {"rev-vdW-DF2": 1.17, "r²SCAN+rVV10": 1.23, "optB88-vdW": 1.09, "RPBE": 1.71, "range": "0.62 eV, 48% of their mean size (0.14 eV without RPBE)", "signs": "agree"}, "clean": {"rev-vdW-DF2": 0.44, "r²SCAN+rVV10": 0.43, "optB88-vdW": 0.46, "RPBE": 0.91}}, "rise_from_the_clean_face_eV": {"rev-vdW-DF2": 0.73, "r²SCAN+rVV10": 0.8, "optB88-vdW": 0.63, "RPBE": 0.81, "range": "0.18 eV, 24% of their mean size (0.17 eV without RPBE)", "signs": "agree"}, "in_rev-vdW-DF2": {"bonded": "C to 1 Nb and 2 Si; H to 1 Nb", "bonded_on_the_clean_face": "C to 1 Nb and 2 Si; H to 1 Nb", "bonds_to_the_slab_Å": {"C1–Si(s)": [1.88, 1.9], "C1–Nb(s)": [2.75], "H3–Nb(s)": [2.12]}, "own_bonds_Å": {"C1–H2": 1.1, "C1–H3": 1.15}, "bader_charge_e": -1.41, "bader_charges_e": {"C1": -1.42, "H2": 0.03, "H3": -0.03}, "work_function_eV": {"the_layer_alone": 3.68, "with_it": 3.62}, "wavenumbers_cm-1": "283 554 591 699 760 935 1431 2398 2945", "to_the_nearest_spectators_Å": ["H2–H(l) 1.90", "H3–H(l) 2.17", "H2–H(l) 2.65"], "structure_Å": "C1 0.00 0.00 -0.19; H2 0.57 0.15 0.74; H3 0.12 -1.13 -0.35; Nb(s) -0.24 -1.65 -2.38; Si(s) 0.72 1.16 -1.49; Si(s) -1.79 0.56 0.09; H(l) 2.22 -0.79 0.85; H(l) 0.47 -2.60 1.21; H(l) 0.90 2.57 1.76"}, "doubts": ["Some of these results are doubtful; see the notes after them."], "notes_on_the_results": {"doubts": ["CH2*, with the layer, moves an atom of the slab by about 1.55 Å, so it doesn't simply lie on the face as that was cut.", "In rev-vdW-DF2 2 of 5 starts of CH2* didn't stay as they were. The lowest of those moved an atom of the surface by 2.7 Å, 0.46 eV below the given state, which may be short-lived."]}, "run_times": ["a search for a fragment's layers with the learned potential PET-MAD (167 atoms): 6,294 s on 16 vCPUs (AMD EPYC).", "anneals by molecular dynamics, and relaxations with a learned potential, and not DFT (135 atoms): 96 s on one shared H100.", "relaxations with a learned potential, and not DFT, 2 runs (135 to 138 atoms): 2 s each on one shared H100.", "rev-vdW-DF2 relaxation of a slab in our DFT code, 10 runs (135 to 138 atoms): 93 to 496 s each on 16 vCPUs (AMD EPYC, Intel Xeon).", "rev-vdW-DF2 single point on a slab in our DFT code, with a search for lower electronic states, 3 runs (135 to 138 atoms): 59 to 356 s each on 16 vCPUs (AMD EPYC, Intel Xeon).", "a search for a fragment's poses with the learned potential PET-MAD (90 atoms): 114 s on 16 vCPUs (AMD EPYC).", "a search for a fragment's poses among spectators with the learned potential PET-MAD (138 atoms): 1,285 s on 16 vCPUs (AMD EPYC).", "r²SCAN+rVV10 single point on a slab in our DFT code, with a search for lower electronic states, 2 runs (135 to 138 atoms): 197 to 246 s each on 16 vCPUs (AMD EPYC).", "optB88-vdW single point on a slab in our DFT code, with a search for lower electronic states, 2 runs (135 to 138 atoms): 68 to 78 s each on 16 vCPUs (AMD EPYC).", "RPBE single point on a slab in our DFT code, with a search for lower electronic states, 2 runs (135 to 138 atoms): 64 to 148 s each on 16 vCPUs (AMD EPYC, Intel Xeon).", "rev-vdW-DF2 force constants of an adsorbate by finite differences in our DFT code (138 atoms): 1,048 s on 16 vCPUs (Intel Xeon)."]}